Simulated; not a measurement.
{"formula": "In2CrF8", "space_group": "C2/m", "property": "relaxed structure and formation energy", "method": {"name": "r²SCAN+U (U = 1 eV on Cr)", "program": "dft", "known_error": "On oxides and halides with a U in our tests, it missed measured formation enthalpies by 0.03 eV per atom and volumes by 1% on average. Its competing phases and elements may have used any of our builds. Put on one zero, their energies agreed within 0.13 meV per atom in nine of ten, but about one magnetic run in fifty ended in another state."}, "notes": ["A learned potential took the relaxation's first steps, and DFT finished it. No distortion of lower symmetry was looked for, except any that an order of spins or orbitals brings, so the crystal may be unstable against one.", "The hull is built from a list of measured and predicted phases of these elements, in the same method. Most of those were relaxed by a learned potential and then loosely by DFT, which in a few left the potential's cell as it was.", "The energies of the metals with a U, and of O₂, F₂ and Cl₂, each have a shift that is fitted to measured formation enthalpies.", "In our tests on fluorides of Cr and Co, the method favoured the metal's higher valence by about 0.2 eV per metal atom, which bears on the energy above the hull.", "A label such as F1 counts that element's sites, in the structure's order.", "The formation energy is relative to tetragonal In, Cr's fitted energy and F₂'s fitted energy.", "Our list of phases has no other structure of this formula, so none was compared.", "In our tests on five chlorides and bromides, the gap in r²SCAN with a U was up to 1.5 eV too narrow. We have tested no fluoride, whose gap may be several eV too narrow.", "r²SCAN+U can choose the wrong magnetic order, or give one to a crystal that really has none."], "caution": "Some of these results are doubtful; see the notes after them.", "values": {"formation_energy_eV_per_atom": -2.759, "energy_above_hull_meV_per_atom": 61, "band_gap_eV": 0.35, "gap_is_direct": false, "least_direct_gap_eV": 0.64, "density_g_per_cm3": 4.9, "volume_Å3_per_atom": 13.35, "magnetic_order": "ferromagnetic", "kind_of_order_is_decided_in_this_method": false, "net_moment_μB_per_formula_unit": 4.0, "dimensions_of_bonding": 3, "is_polar": false, "nearest_neighbours_Å": {"Cr–F": 1.94, "In–F": 2.05}, "neighbours": {"In": "7 F at 2.05 to 2.20 Å", "Cr": "6 F (2 at 1.94 and 4 at 2.20 Å, the nearest two 180° apart) [CrF₆ octahedron, uneven bonds, angles 71 to 109°]", "F1": "1 Cr at 1.94 Å and 1 In at 2.05 Å (Cr–F–In 173°)", "F2": "2 In at 2.10 and 2.14 Å (106° apart)", "F3": "2 In at 2.15 and 2.20 Å and 1 Cr at 2.20 Å"}, "shortest_distances_of_other_pairs_Å": {"In–In": 3.39, "In–Cr": 3.56}, "lowest_mixture_of_other_formulas": [{"formula": "InCrF6", "space_group": "R-3", "share_of_atoms": 0.727, "formation_energy_eV_per_atom": -2.935, "structure_is_from": "Alexandria"}, {"formula": "InF2", "space_group": "C2/c", "share_of_atoms": 0.273, "formation_energy_eV_per_atom": -2.512, "structure_is_from": "Alexandria"}], "energy_above_that_mixture_meV_per_atom": 61}, "structure": {"cell": {"a": 8.824, "b": 6.643, "c": 5.141, "beta": 102.92}, "sites": [["In", "4i", 0.3194, 0, 0.5637], ["Cr", "2a", 0, 0, 0], ["F", "4i", 0.1652, 0, 0.8078], ["F", "4i", 0.4383, 0, 0.2517], ["F", "8j", 0.1459, 0.1924, 0.3046]], "relaxed_in": "r²SCAN+U (U = 1 eV on Cr)", "before_relaxation": {"source": "a calculated one from the Alexandria database", "space_group": "C2/m", "cell": {"a": 8.928, "b": 6.762, "c": 5.256, "beta": 102.85}, "sites": [["In", "4i", 0.3186, 0, 0.5622], ["Cr", "2a", 0, 0, 0], ["F", "4i", 0.1686, 0, 0.8113], ["F", "4i", 0.4391, 0, 0.2544], ["F", "8j", 0.1453, 0.1921, 0.3059]]}}, "notes_on_the_results": {"notes": ["In a separate calculation of its elastic constants at 0 K, a strain lowered the structure's energy, so it came out mechanically unstable. These values are for it undistorted.", "Through its 7 F, In shares edges with 3 In and 1 Cr, and corners with 3 Cr. Through its 6 F, Cr shares edges with 2 In, and corners with 6 In.", "The magnetic order is undecided, since the lowest states are too close to rank with confidence.", "The gap depends on the order: in r²SCAN+U and on the same k-points, another state, with opposed spins and no net moment, has a gap that is 0.17 eV wider.", "Occupations of the d shells' natural orbitals, out of 1 for each spin, with U = 1 eV on Cr: Cr, majority 0.98 × 3, 0.97, 0.15 and minority 0.12, 0.06, 0.05, 0.04, 0.02.", "The electrons with a U may settle in several states, and this is the lowest that a search found in this cell.", "The band gap is indirect, from the zone-boundary point k = (1, 0, 0) to Γ. Both edges of the gap belong to the majority spin. The least direct gap within one spin lies at Γ. Here k is in the reciprocal axes of the conventional cell."]}, "run_times": {"relaxation_and_ground_state": ["The learned potential PET-OMat, first guess at the structure, which DFT may not use (11 atoms): 9 s on 4 vCPUs (Intel Xeon).", "r²SCAN+U single point, 6 runs (11 atoms, spin-polarised): from 9 s (30 k-points, light settings) to 25 s (144 k-points, light settings) on 4 vCPUs (AMD EPYC), summing to 94 s.", "r²SCAN+U single point, 8 runs (spin-polarised): from 10 s (22 atoms, 72 k-points, light settings) to 22 s (22 atoms, 120 k-points) on 16 vCPUs, summing to 2.0 min.", "r²SCAN+U search for the lowest filling of the orbitals, 2 runs (11 atoms, 18 k-points, spin-polarised, light settings): 5 to 10 s each on 4 vCPUs (AMD EPYC).", "r²SCAN+U relaxation (11 atoms, 147 k-points, spin-polarised, 7 steps): 20 s on 16 vCPUs (AMD EPYC).", "r²SCAN+U single point with band energies, 2 runs (11 atoms, 240 k-points, spin-polarised): 8 s (bands at 15 k-points) and 22 s (bands at 242 k-points) on 16 vCPUs (AMD EPYC).", "Together these used 53 vCPU-minutes."]}}